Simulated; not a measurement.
{"step": "SiH2I2* → SiHI2* + H*", "covered_by": "PF3*, 3 in the cell, or 2.9 a nm²", "face": "δ-Ni₂Si(100)", "about": "Part of a network of reactions for the thermal atomic layer deposition of Ni2Si on itself. The slab was cut from the crystal at rev-vdW-DF2's lattice (a = 5.016, b = 3.715, c = 7.040 Å), and is 6.9 Å thick, with its lowest 44% of atoms held and Ni outermost. In rev-vdW-DF2 it had the lowest surface energy, by only 1 to 3%, of 57 endings of 9 low-index faces that aren't polar, each in its smallest cell, at chemical potentials midway between those of the film's equilibria with its two neighbouring solids. In rev-vdW-DF2's tests of this slab with Cl, CO and an adatom, a finer k-mesh than the energies' moved an energy of adsorption by up to 0.007 eV (0.5%), a wider cell (where the site was the same) by 0.009 eV (0.7%), and more held layers by 0.07 eV (5.0%), where the percentages are of those energies' mean size. The film is taken to be this form of the crystal, though it may grow in another, or be amorphous.", "method": "Plane-wave PAW DFT in our DFT code. rev-vdW-DF2 made the structures and vibrations, from starts that learned potentials proposed, and r²SCAN+rVV10, optB88-vdW and RPBE are single points on those structures. optB88-vdW is close kin to rev-vdW-DF2, so their agreement shows little. RPBE has no dispersion, so it binds large fragments too weakly, to the slab and to each other. A star marks what is adsorbed. Energies are electronic, with no zero-point energy unless they say so. PET-MAD ran with D3 dispersion. The slab is Ni48Si24, with its lowest 32 atoms held, in a cell of 1.05 nm² by 25 Å, with a dipole correction. Its k-mesh is 2×2 shifted for structures and 3×3 for energies, which are extrapolated from a Gaussian smearing of 0.2 eV. Each energy had a search for lower electronic states. rev-vdW-DF2's also tested for a magnet, and the other methods have spin only where it found one. In a bond or a structure the slab's atoms are marked (s) and the layer's (l), and z is from the slab's highest atom under the layer alone. Atoms count as bonded within 1.22 times the sum of their covalent radii plus 0.1 Å, and hollows of different stacking aren't told apart. Wavenumbers are with the slab held still, so by the reduced mass the stretch of a bond to one of its atoms is too low, by up to about half where that atom is much the lighter. The layer is held still too, so the stretch of a heavy atom's bond to one of its light atoms can be several times too low. The layer's copies are spectators, and whatever the equation names is added to them. Every structure has that same count, which stay whole on the slab but are arranged anew, and its energy is taken against the layer alone, as its own search arranged it, which needn't be the lowest way. What is added can squeeze the spectators into the rest of a small cell, which can cost more than on a wide face at this coverage. Only a metal atom that is added, bare or in a complex, may bond to spectators, and not if one of its ligands is their like. Any other bond to one counts as another species, and so as another step. Whether such a layer would form, or last at a process's temperature, isn't tested here. Each reactant and product is at its lowest found, in a cell of its own with the whole layer. But SiH2I2* was sought by landing the free molecule, so a lower form may lie behind a barrier. A path may pass through such a form, and the values still count from the given one.", "the_layer_alone_in_rev-vdW-DF2": {"copies_by_their_bonds": {"P to 1 Ni": 3}}, "search": "The learned potential PET-MAD began 18 scans and 40 guesses with the bonds half made, tried tops in 64 further arrangements of the spectators, and refined the lowest. DFT tried 3 of its lowest paths, and a lower one may exist. Moves between sites, of the spectators too, are taken to be faster than the step.", "known_errors": ["Against 15 barriers of small molecules on Ru, Rh, Ir and NiAl, derived from measurements (three are those of functionals that match molecular beams, one of them RPBE), the mean absolute error was 0.41 eV (46% of the mean size) in rev-vdW-DF2, 0.50 (55%) in r²SCAN+rVV10, 0.35 (39%) in optB88-vdW and 0.16 (18%) in RPBE. On average rev-vdW-DF2 put the 7 from the gas 0.56 eV (77%) too low, the 5 splittings on the surface 0.29 eV (31%) too low and the 3 recombinations 0.28 eV (22%) too high. In rev-vdW-DF2, 29 differences between them of over 0.2 eV (0.87 on average) were 58% off, and 86% had the right sign. So rev-vdW-DF2 missed our pass mark (0.2 eV and 25%, with differences under 50% off and 85% right in sign). RPBE met it. Trends between faces are barely tested. No measured case had a halogen, a precursor or a large ligand, or was on Mo or a silicide.", "That check is of clean faces. Among spectators only two values were checked, water's binding among O on Ru and CO's barrier to burning among O on Rh (with 0.44 of a layer, against the measured 0.5), and the mean absolute error was 0.18 eV (20% of the mean size) in rev-vdW-DF2, 0.33 (37%) in r²SCAN+rVV10, 0.18 (21%) in optB88-vdW and 0.27 (30%) in RPBE. These are too few for a pass.", "A lower arrangement may exist. A fragment that is no step's reactant has seldom had such a start.", "Of 161 random states and tops on covered faces, a search twice as long from another seed found one lower by over 0.1 eV for 29 (18%), by 1.12 eV at most, and only a higher one for 25. It found one for 1 of the 2 that had none.", "In 14 random cases with no spin in the narrower cells, VASP's r²SCAN+rVV10 gave the saddles' heights over their two ends within 0.008 eV of this program's on average (1.0% of their mean size), and 0.04 eV at worst."], "outcome": "The top is a saddle that was converged on DFT's forces, with a negative curvature along its mode. DFT relaxations from its two sides gave the structures before and after it. Those could stop at 0.05 eV/Å, so either may be a shelf and no true minimum.", "top_above_the_reactants_eV": {"covered": {"rev-vdW-DF2": 0.09, "r²SCAN+rVV10": 0.03, "optB88-vdW": 0.13, "RPBE": -0.26, "range": "0.39 eV, 306% of their mean size (0.10 eV without RPBE)"}, "clean": {"rev-vdW-DF2": 0.17, "r²SCAN+rVV10": 0.1, "optB88-vdW": 0.24, "RPBE": -0.07}}, "top_above_the_free_molecule_eV": {"covered": {"rev-vdW-DF2": -2.17, "r²SCAN+rVV10": -2.4, "optB88-vdW": -2.13, "RPBE": -0.7, "range": "1.70 eV, 92% of their mean size (0.27 eV without RPBE)", "signs": "agree"}, "clean": {"rev-vdW-DF2": -2.46, "r²SCAN+rVV10": -2.76, "optB88-vdW": -2.28, "RPBE": -1.42}}, "top_above_the_products_eV": {"covered": {"rev-vdW-DF2": 0.35, "r²SCAN+rVV10": 0.33, "optB88-vdW": 0.34, "RPBE": 0.1, "range": "0.25 eV, 89% of their mean size (0.02 eV without RPBE)"}, "clean": {"rev-vdW-DF2": 0.45, "r²SCAN+rVV10": 0.55, "optB88-vdW": 0.4, "RPBE": 0.3}}, "reaction_energy_eV": {"covered": {"rev-vdW-DF2": -0.26, "r²SCAN+rVV10": -0.3, "optB88-vdW": -0.22, "RPBE": -0.35, "range": "0.13 eV, 46% of their mean size (0.08 eV without RPBE)", "signs": "agree"}}, "rise_of_the_top_from_the_clean_face_eV": {"rev-vdW-DF2": 0.29, "r²SCAN+rVV10": 0.36, "optB88-vdW": 0.15, "RPBE": 0.72, "range": "0.57 eV, 150% of their mean size (0.21 eV without RPBE)", "signs": "agree"}, "entrance": "PET-MAD pressed the molecule through the layer onto the slab and lifted it off in several ways, and DFT relaxed only the highest point of the lowest one or two, with the height of its centre held and springs that keep its bonds from stretching far, which can raise it. A point whose layer then moved by over 0.8 Å is passed over, so the easiest way in may be lower. It lay 3.8 Å from the slab, and at -0.37 eV against the free molecule in rev-vdW-DF2. So no clear barrier over the gas was seen, but the potential may hide one further in. The layer moved by up to 0.6 Å in that relaxation, so a point further in may lie higher.", "rates": {"about": "By transition-state theory, at kT/h over the highest in free energy of the top and the two sides, with no tunnelling, diffusion or count of equivalent paths. Where two fragments meet, a constant is per site, and is to be multiplied by both coverages. The adsorbate's atoms vibrate harmonically on a rigid slab, with imaginary modes and those under 50 cm⁻¹ raised to that, which understates the entropy of what is loosely bound. They leave out the layer's own vibrations and the entropy of its arrangements.", "°C": [200, 300, 400], "forward": {"rev-vdW-DF2_zero_point_change_to_the_top_eV": -0.07, "rev-vdW-DF2_prefactor_over_the_top_at_300_°C_per_s": "1.7e+13", "log10_rate_constant_per_s": {"rev-vdW-DF2": [13.0, 13.1, 13.1], "r²SCAN+rVV10": [13.0, 13.1, 13.1], "optB88-vdW": [12.6, 12.7, 12.8], "RPBE": [13.0, 13.1, 13.1], "range": [0.4, 0.4, 0.3], "range_without_RPBE": [0.4, 0.4, 0.3]}}, "backward": {"rev-vdW-DF2_zero_point_change_to_the_top_eV": -0.04, "rev-vdW-DF2_prefactor_over_the_top_at_300_°C_per_s": "9.9e+12", "log10_rate_constant_per_s": {"rev-vdW-DF2": [9.7, 10.3, 10.8], "r²SCAN+rVV10": [9.3, 10.0, 10.5], "optB88-vdW": [9.8, 10.4, 10.8], "RPBE": [8.7, 9.5, 10.1], "range": [1.1, 0.9, 0.7], "range_without_RPBE": [0.5, 0.4, 0.3]}}, "from_the_gas": {"about": "Of an ideal gas that is trapped at every collision, and then either leaves or takes this step, on 15 sites a nm². It assumes a free way to where the path begins, which may be a ready hole in the layer, so the real chance may be orders of magnitude lower.", "collisions_per_site_and_s_at_10_Pa": [4800.0, 4400.0, 4000.0], "log10_chance_per_collision_if_the_way_in_is_free": {"rev-vdW-DF2": [0.0, 0.0, 0.0], "r²SCAN+rVV10": [0.0, 0.0, 0.0], "optB88-vdW": [0.0, 0.0, 0.0], "RPBE": [-0.7, -1.2, -1.6], "range": [0.7, 1.2, 1.6], "range_without_RPBE": [0.0, 0.0, 0.0]}}}, "in_rev-vdW-DF2": {"apart": {"SiH2I2*": "I to 1 Ni; Si to 2 Ni; H to 1 Ni; I to 2 Ni", "H*": "H to 2 Ni", "SiHI2*": "I to 2 Ni; Si to 2 Ni; I to 1 Ni"}, "along_the_path": {"before": {"eV_against_the_top_on_the_structures_mesh": 0.0, "parting_Si2–H4_Å": 1.79, "bonded": "Si to 2 Ni; H to 1 Ni (×2); I to 2 Ni"}, "top": {"eV_against_the_top_on_the_structures_mesh": 0.0, "parting_Si2–H4_Å": 1.97, "bonded": "Si to 2 Ni; H to 1 Ni (×2); I to 2 Ni"}, "after": {"eV_against_the_top_on_the_structures_mesh": -0.06, "parting_Si2–H4_Å": 2.5, "bonded": "Si to 2 Ni; H to 1 Ni; H to 1 Ni and 1 Si; I to 2 Ni"}}, "at_the_top": {"bonds_to_the_slab_Å": {"Si2–Ni(s)": [2.22, 2.23], "H3–Ni(s)": [1.58], "H4–Ni(s)": [1.53], "I5–Ni(s)": [2.6, 2.7]}, "own_bonds_Å": {"I1–Si2": 2.46, "Si2–H3": 1.72, "Si2–I5": 2.66}, "bader_charge_e": 0.13, "bader_charges_e": {"I1": -0.41, "Si2": 1.34, "H3": -0.39, "H4": -0.21, "I5": -0.2}, "work_function_eV": {"the_layer_alone": 5.45, "with_it": 5.08}, "wavenumbers_cm-1": "302i 35 46 54 80 104 112 248 262 416 430 463 943 1602 1739", "to_the_nearest_spectators_Å": ["I5–F(l) 3.31", "I1–F(l) 3.54", "I5–F(l) 3.90"], "structure_Å": "I1 0.00 0.00 3.72; Si2 -1.04 0.25 1.51; H3 -2.10 -1.10 1.50; H4 0.40 1.43 0.88; I5 -2.88 2.13 1.94; Ni(s) 0.02 0.67 -0.40; Ni(s) -1.74 -1.17 -0.04; Ni(s) -2.64 3.18 -0.54; Ni(s) -4.34 1.34 -0.06; F(l) -5.81 3.29 2.95; F(l) -0.73 -3.28 2.60; F(l) -4.03 5.80 2.61"}}, "notes": ["Where a top lies below the reactants or the products, the barrier is only the rise to the higher of those."], "doubts": ["Some of these results are doubtful; see the notes after them."], "notes_on_the_results": {"doubts": ["SiH2I2* has a pose 0.11 eV lower in rev-vdW-DF2 that counts as broken, though its Si–I distance is only 3.25 Å, so its energy depends on where a bond is taken to end.", "In rev-vdW-DF2 2 of 6 starts of SiH2I2* didn't stay as they were. The lowest of those became SiH2I* + I*, 0.11 eV below the given state, which may be short-lived.", "On PET-MAD 17 of 56 starts of SiH2I2* broke up, so it may split where it reaches the slab, as most of those starts put it in a ready hole in the layer. Its state is only the lowest that stayed whole.", "In rev-vdW-DF2 2 of 5 starts of SiH2I2* on the clean face didn't stay as they were. The lowest of those became SiHI2* + H*, 0.02 eV below the given state, which may be short-lived.", "On PET-MAD 56 of 112 starts of SiH2I2* on the clean face broke up, so it may split as it lands. Its state is only the lowest that stayed whole.", "In rev-vdW-DF2 1 of 6 starts of SiHI2* on the clean face didn't stay as they were. The lowest of those became SiHI* + I*, 0.05 eV below the given state, which may be short-lived."]}, "run_times": ["a search for a fragment's layers with the learned potential PET-MAD (120 atoms): 4,139 s on 16 vCPUs (AMD EPYC).", "anneals by molecular dynamics, and relaxations with a learned potential, and not DFT (84 atoms): 119 s on one shared H100.", "relaxations with a learned potential, and not DFT (84 atoms): 1 s on one shared H100.", "rev-vdW-DF2 relaxation of a slab in our DFT code, 5 runs (84 atoms): 105 to 269 s each on 16 vCPUs (AMD EPYC, Intel Xeon).", "rev-vdW-DF2 single point on a slab in our DFT code, with a search for lower electronic states, 4 runs (84 to 89 atoms): 224 to 655 s each on 16 vCPUs (AMD EPYC, Intel Xeon).", "a search for a fragment's poses with the learned potential PET-MAD (77 atoms): 854 s on 16 vCPUs (Intel Xeon).", "a search for a step's saddles with the learned potential PET-MAD, 2 runs (77 to 89 atoms): 469 to 804 s each on 16 vCPUs (AMD EPYC).", "a search for a fragment's poses among spectators with the learned potential PET-MAD (89 atoms): 953 s on 16 vCPUs (AMD EPYC).", "rev-vdW-DF2 search for a saddle and its ends in our DFT code, with the learned potential PET-MAD choosing the steps (89 atoms): 457 s on 16 vCPUs (AMD EPYC).", "r²SCAN+rVV10 single point on a slab in our DFT code, with a search for lower electronic states, 2 runs (84 to 89 atoms): 157 to 347 s each on 16 vCPUs (AMD EPYC, Intel Xeon).", "optB88-vdW single point on a slab in our DFT code, with a search for lower electronic states, 2 runs (84 to 89 atoms): 143 to 151 s each on 16 vCPUs (Intel Xeon).", "RPBE single point on a slab in our DFT code, with a search for lower electronic states, 2 runs (84 to 89 atoms): 37 to 52 s each on 16 vCPUs (AMD EPYC).", "rev-vdW-DF2 force constants of an adsorbate by finite differences in our DFT code (89 atoms): 380 s on 16 vCPUs (AMD EPYC)."]}